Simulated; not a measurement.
{"formula": "Bi2Ti4O11", "space_group": "C2/m", "property": "point defect", "of": {"defect": "O vacancy", "site": ["O", "4i", 0.0633, 0, 0.6684]}, "method": {"name": "HSE06 supercell at one k-point, with the atoms held where r²SCAN left them after a search in PBEsol, and corrected for its size", "program": "VASP 6.6.1, with our DFT code for the band gap and the permittivities, and pydefect 0.10.1 for the correction", "known_error": "Seven anion vacancies' levels were 0.5 eV from measured ones on average."}, "notes": ["VASP then ran HSE06 on four of the defect's structures and on the perfect cell, with the atoms held. Those are the states that were stable in r²SCAN or might become so, and the hybrid hasn't tested any other charge. The valence-band top is the perfect cell's highest level, moved by r²SCAN's step from its k-point to the true top, and the gap of 3.5 eV is HSE06's by our DFT code. These values leave out spin–orbit coupling, which hardly changes the ground state's gap.", "In such a compound of Bi and Ti, HSE06's gap may be too wide as well as too narrow, and the levels' depths err with it."], "caution": "Some of these results are doubtful; see the notes after them.", "structure": {"cell": {"a": 14.724, "b": 3.777, "c": 10.165, "beta": 132.8}, "sites": [["Bi", "4i", 0.3897, 0, 0.1401], ["Ti", "4i", 0.1191, 0, 0.5331], ["Ti", "4i", 0.1618, 0, 0.2184], ["O", "2a", 0, 0, 0], ["O", "4i", 0.0633, 0, 0.6684], ["O", "4i", 0.1254, 0, 0.3551], ["O", "4i", 0.2094, 0, 0.0501], ["O", "4i", 0.2995, 0, 0.7601], ["O", "4i", 0.3547, 0, 0.4291]], "relaxed_in": "r²SCAN", "starting_structure": "a calculated one from the Materials Project"}, "values": {"host_band_gap_eV": 3.53, "stable_charges": [2, 0], "further_charges_may_be_stable": true, "transition_levels": [{"charges": "+2/0", "above_valence_band_eV": 2.97, "below_conduction_band_eV": 0.56}]}, "ground_state": {"method": "r²SCAN", "program": "our DFT code", "energy_above_hull_meV_per_atom": 0, "magnetic_order": "none"}, "notes_on_the_results": {"notes": ["By its imaginary polar vibration the perfect crystal would distort at 0 K, and these numbers are for the undistorted form.", "Charges from +2 to 0 were calculated, in a supercell of 85 atoms whose images lie 10.2 Å apart. There, at one mean-value k-point, away from Γ, VASP relaxed eight defect structures with PBEsol, and then, with r²SCAN, the best at each charge that the defect held. A relaxation stops, often at its first step in the second functional, once it is predicted to gain under 4 meV more in the first or 8 meV in the second, and that gain is counted. One that runs out of steps may have up to 50 meV left. The size correction (after Kumagai and Oba) uses a static permittivity taken as 28 to over 200 by axis. In our DFT code's perturbation theory with r²SCAN a polar vibration is imaginary, at 51i cm⁻¹, so the crystal has no static permittivity of its own, and that vibration is taken as real and very soft. Of three sites it is on the one that is lowest at a charge of +2, by 0.07 and 0.32 eV in PBEsol. Its other charges were started only there, and on another site its levels may differ. Of the six sites that O has, only three were calculated.", "As the Fermi level rises through the gap, the defect's charge seems to go from +2 to 0. (+2/0) lies 2.97 eV above the valence-band top and 0.56 eV below the conduction-band bottom. It takes more than one electron at once (negative U), and there the charge +1 lies 0.31 eV higher. No negative state was found to be stable in the gap.", "Counting from the valence-band top, the study from r²SCAN's energies, in the same gap, has (+2/0) at 2.89 eV.", "At a charge of +2, its 2 nearest Ti (at first 1.98 to 2.02 Å away) move about 0.25 Å outwards. At a charge of 0, its 2 nearest Ti (at first 1.98 to 2.02 Å away) move about 0.15 Å outwards.", "No run was made at a negative charge, since the search stops where PBEsol shows no level of the defect's own for more electrons, so such a state isn't ruled out.", "The study in r²SCAN has these doubts, which the hybrid hasn't tested. A separate search, for the crystal's neutral vacancies, which our DFT code relaxed from a learned potential's guesses, found this defect lower, with a formation energy at the valence-band top of 1.55 eV at a charge of 0, though perhaps on another site. So a stable charge or a level may be missing or wrong here.", "Another form of this crystal is 3 meV per atom lower, so this one may be unstable to a distortion that this supercell can't hold.", "The remaining notes are on the crystal's structure and ground state.", "Without spin–orbit coupling, a wide gap in r²SCAN of an oxide of Bi is typically within about 10% of the measured edge of absorption."]}, "run_times": {"this_property": ["Our DFT code, r²SCAN single point (17 atoms, 48 k-points): 10 s on 4 vCPUs (AMD EPYC).", "Our DFT code, HSE06 single point with band energies (17 atoms, 60 k-points, bands at 4 k-points): 2.0 min on 16 vCPUs (AMD EPYC).", "Our DFT code, r²SCAN single point with band energies (17 atoms, 108 k-points, bands at 4 k-points): 12 s on 4 vCPUs (AMD EPYC).", "Our DFT code, r²SCAN DFPT Γ-point phonons, permittivity and Born charges with their ground state (17 atoms, 81 k-points, further k-points of its own for the field's response): 51 s on 16 vCPUs (AMD EPYC).", "pydefect, finite-size charge corrections, 15 runs: 2 to 7 s each on 4 vCPUs (AMD EPYC), summing to 49 s.", "Its runs, timed or not, include those on the perfect crystal, and the semilocal search for the defect's structures."]}}